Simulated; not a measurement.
{"formula": "YTe2", "space_group": "P4/nmm", "property": "Seebeck coefficient against doping and temperature", "of": {"carriers": "electrons"}, "method": {"name": "Boltzmann equation at a constant relaxation time, on HSE06's bands with spin–orbit coupling, as our own script fitted them to its levels and r²SCAN's", "program": "The DFT code and BoltzTraP2 26.3.1", "known_error": "In our tests on five undoped semimetals at 300 K, it had the wrong sign in two, and missed the measured coefficients by 8 to 79 μV/K, while it gave another, Fe₂VAl, a false gap of about 1 eV. In later tests with the DFT code on ScAs and WSi₂, whose bands overlap by over 1 eV, it had the right signs, and missed their small coefficients by up to 7 μV/K. Our only test on a doped crystal whose bands overlap by over 0.1 eV in r²SCAN was Cu₃SbSe₄, which is really a semiconductor, and there it missed measured coefficients by up to 370 μV/K."}, "notes": ["Each mass is that of one parabolic band with as many electrons and the same conductivity or Seebeck coefficient. Those are of the electrons alone, and count the undoped crystal's own among them. The Seebeck mass is null where no such band was found.", "While one sign of carrier conducts, the coefficient depends on how the relaxation time changes with energy, and not on its length. The second set of values has scattering in proportion to the density of states, which in doped crystals missed measurements by more, nearly always falling short, and sometimes had the wrong sign. Among undoped semimetals it had the measured sign in CoSi, NbP, NbAs, TaAs and ScAs, but on r²SCAN's bands not in Fe₂VAl.", "Doping only moves the Fermi level in the static crystal's bands, which is crude at 10²¹ per cm³. Phonon drag and polarons are left out, and whether the crystal can be so doped or so heated isn't calculated.", "The remaining notes are on the crystal's structure and ground state.", "A real form can lie above another if it is made at high pressure or temperature. DFT can also misrank two forms, as r²SCAN puts rutile above anatase, and hcp Co above bcc."], "caution": "Some of these results are doubtful; see the notes after them.", "structure": {"origin_choice": 2, "cell": {"a": 4.429, "c": 8.847}, "sites": [["Y", "2c", 0.25, 0.25, 0.271], ["Te", "2a", 0.75, 0.25, 0], ["Te", "2c", 0.25, 0.25, 0.6286]], "relaxed_in": "r²SCAN+rVV10", "starting_structure": "a calculated one from the Materials Project"}, "values": {"seebeck_coefficient_microvolt_per_K": null}, "ground_state": {"method": "r²SCAN+rVV10", "program": "dft", "energy_above_hull_meV_per_atom": 40, "magnetic_order": "none"}, "notes_on_the_results": {"notes": ["The fit to HSE06's levels misses by more than our check allows. The interpolation misses further points by about 19 meV, which is more than our check allows. So the figures are only a guide, and aren't counted as this crystal's values.", "The bands are r²SCAN's, corrected by a fit to HSE06's own levels at 73 k-points. Near the edges the fit misses a point that is left out of it by about 50 meV, on average.", "The bands have an overlap of 4.76 eV, against an overlap of 4.25 eV in r²SCAN with spin–orbit coupling. A narrow gap or an overlap can change much with the method, and these results with it. HSE06 was made self-consistent on a thin k-mesh, which can widen a narrow gap by about 0.05 eV.", "Within 0.3 eV of their bottom, the conduction bands have minima at X (2 valleys). Valleys with a barrier of under 15 meV between them count as one.", "BoltzTraP2 interpolated the bands from 682 k-points that symmetry leaves distinct, and misses further points in and around the overlap by about 19 meV.", "If the real crystal has a gap, even HSE06 may leave it too narrow or closed, since the structure was relaxed without one, which can move the bonds that set it.", "The undoped crystal's own electrons and holes change the coefficient by 10 μV/K or more up to 10²¹ per cm³ at 300 K, up to 10²¹ at 600 K and up to 10²¹ at 900 K, and the second set's often at heavier doping and lower temperature too. Those values, of which some even have their sign reversed, hang on the overlap, and on giving electrons and holes the same relaxation time.", "The undoped values hang on the overlap, and the coefficient above all on the assumption that electrons and holes have the same relaxation time.", "The values without an axis are for grains of all orientations side by side. It can conduct under 5% as well along c as it does at best, so the coefficient there is of little use, and a few carriers of the other sign can set it.", "No doping that was calculated gives the coefficient the carriers' own sign, so they have no power factor.", "The remaining notes are on the crystal's structure and ground state.", "Another structure of this formula, one from Alexandria in space group Immm, lies 19 meV per atom below the crystal."]}, "run_times": {"this_property": ["r²SCAN single point, 2 runs (6 atoms): 5 s (75 k-points) and 11 s (512 k-points) on 4 vCPUs (AMD EPYC).", "r²SCAN single point with band energies (6 atoms, 294 k-points, bands at 144 k-points): 14 s on 4 vCPUs (AMD EPYC).", "r²SCAN+SOC single point with band energies, 9 runs (6 atoms, 294 k-points): from 9 s (bands at 10 k-points) to 28 s (bands at 128 k-points) on 16 vCPUs (AMD EPYC), summing to 2.9 min.", "Gaussian-process model of a hybrid's correction to the bands, 5 runs: 1 to 2 s each on 4 vCPUs (AMD EPYC), summing to 9 s.", "HSE06+SOC single point with band energies, 4 runs (6 atoms, 32 k-points, light settings): from 62 s (bands at 18 k-points) to 63 s (bands at 15 k-points) on 16 vCPUs (AMD EPYC), summing to 4.2 min.", "BoltzTraP2, band interpolation and Boltzmann transport (6 atoms, 17 bands, 682 irreducible k-points): 20 s on 4 vCPUs (AMD EPYC).", "BoltzTraP2, band interpolation and search for valleys (6 atoms, 17 bands, 682 irreducible k-points): 12 s on 4 vCPUs (AMD EPYC).", "Together these used 2.0 vCPU-hours."]}}